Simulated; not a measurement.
{"formula": "Ca3Zn2Al4", "space_group": "C2/m", "property": "optical response and colour of a metal", "method": {"name": "r²SCAN", "program": "dft", "known_error": "In our tests on 21 metals, its reflectance near 633 nm missed the measured one by 4 percentage points in the median, but by 19 to 28 in copper, TiN and AuAl₂, and in an earlier test by 38 in VN."}, "notes": ["The spectrum is that of independent particles, without local fields or spin–orbit coupling. The free electrons' damping isn't calculated, but taken as 0.1 eV. The transitions between bands are smeared by 0.1 eV, and their lifetimes, which would smooth peaks and dips, are left out.", "A reflectance is a flat surface's at normal incidence, and the colour is that of its mirror reflection in daylight. They and ε are means over polarisations. The film is free-standing and has that mean ε, and the sunlight is AM1.5G. The sphere is far smaller than the wavelength, and a value for a range is a mean over photon energy. The dip is the lowest clear local minimum from 390 to 750 nm, and its place is only rough.", "The lowest plasmon is taken as the first energy at which ε₁ rises through zero with an ε₂ under 2, or under 5 if that zero is sharp. The strongest peak of energy loss can lie far higher. Over 8 eV ε₁ often grazes zero, so the plasmon can be many eV wide, and another zero could have counted. Its energy hasn't been tested against measurement."], "structure": {"cell": {"a": 10.735, "b": 4.563, "c": 8.768, "beta": 112.55}, "sites": [["Ca", "2a", 0, 0, 0], ["Ca", "4i", 0.3217, 0, 0.3497], ["Zn", "4i", 0.407, 0, 0.7361], ["Al", "4i", 0.0211, 0, 0.3581], ["Al", "4i", 0.2583, 0, 0.9196]], "relaxed_in": "r²SCAN", "starting_structure": "a calculated one from the Alexandria database"}, "values": {"unscreened_plasma_energy_of_free_electrons_eV": 3.42, "least_unscreened_plasma_energy_over_polarisations_eV": 2.96, "polarisation_of_plasmon_and_onset": "in the direction in which the crystal conducts best", "lowest_plasmon_eV": 12.69, "interband_onset_eV": null, "reflectance_percent": {"450 nm": 53, "550 nm": 61, "633 nm": 65, "650 nm": 65}, "permittivity_at_633_nm": {"ε1": -9.0, "ε2": 22}, "dip_in_reflectance": {"wavelength_nm": 400, "reflectance_percent": 51}, "interband_ε2": {"0.5 eV": 27, "0.75 eV": 14, "1 eV": 32, "1.25 eV": 42, "1.5 eV": 39, "2 eV": 21, "3 eV": 12, "5 eV": 4.1}, "plasmonic_quality_−ε1/ε2_at_633_nm": 0.41, "colour_CIELAB": {"L*": 82, "a*": 1, "b*": 7, "C*": 7}, "sunlight_absorbed_by_an_opaque_piece_percent": 40, "daylight_through_a_10_nm_film_percent": 25, "width_of_hyperbolic_range_eV": 0.0, "absorption_of_a_small_sphere_in_water_um2_per_um3": {"400 to 700 nm": 18, "700 to 1350 nm": 3.2}, "mean_interband_ε2_from_800_to_2500_nm": 30}, "ground_state": {"method": "r²SCAN", "program": "dft", "energy_above_hull_meV_per_atom": 28, "magnetic_order": "none"}, "notes_on_the_results": {"notes": ["The free electrons' plasma energy is 3.42 eV (4.2 nearly perpendicular to the bc plane, 3.0 at 8° from c and 3.0 along b). The plasmon is given for light polarised in the direction in which the crystal conducts best. That polarisation's ε₁ first rises through zero at 0.68 eV, but with an ε₂ of 18 that is too damped to count as a plasmon. The lowest zero that is sharp, or has little loss, is the plasmon at 12.69 eV.", "Up to 8 eV, the mean ε₂ of the transitions between bands has a local peak of 42 at 1.3 eV. For light polarised in the direction in which the crystal conducts best, the ε₂ of the transitions between bands is already over 1 at 0.3 eV, the lowest energy that is looked at, so no onset is given. A clear window, in which it stays under 1 just above the plasmon, is looked for only where the plasmon lies under 5 eV.", "At 633 nm, depending on the polarisation, the reflectance runs from 62 to 68%, a contrast of 7 points by the unrounded values.", "The absorption of a small sphere of it in water has no strong, clear peak between 0.5 and 5 eV, but rises to 127 μm² per μm³ by 5 eV. The sphere's plasmon needs ε₁ near −3.5 and a small ε₂.", "From 1.17 eV to 1.63 eV, ε₁ is negative for one polarisation and positive for another, and that is the widest of several such stretches. But to count as hyperbolic it has to be larger in size than ε₂ in both, and no such range is 0.05 eV wide. Within that stretch it comes nearest at 1.36 eV, where ε is −22 + 44i at 51° from a and 21 + 39i at 28° from c."]}, "run_times": {"this_property": ["r²SCAN single point with independent-particle optics (9 atoms, 288 k-points, 106 bands, k·p interpolation between the k-points): 1.8 min on 4 vCPUs (AMD EPYC)."]}}